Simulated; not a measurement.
{"formula": "Y3CoSi3", "space_group": "C2/m", "property": "surface energy and work function", "of": {"face": "(0 0 1)", "terminations": ["Y, with Si at 0.18 Å beneath it as cut", "YSi, with YSi at 1.97 Å beneath it as cut"]}, "method": {"name": "r²SCAN on a slab", "program": "dft", "known_error": "In our r²SCAN tests on four faces of Fe and Ni, work functions were 0.25 to 1.0 eV too low, and Fe's mean surface energy matched measurement; other magnets' are untested."}, "notes": ["The slab was started in the crystal's magnetic order, and no other was tried at the face.", "The surface stress is rough: in our test on one face of a metal, it went from 0.8 to 1.9 N/m with the mesh and the thickness.", "The moments are sizes, for each element's outermost atoms, however deep those lie. Each is within a sphere whose radius is about 0.4 of its atom's shortest bond, so a change in that bond at the face changes the value by that alone.", "The cut breaks 18.3 Y–Si (2.91 to 3.05 Å), 13.7 Y–Y (3.49 to 3.61 Å) and 4.6 Si–Si (2.49 Å) bonds per nm², for the two new faces together.", "The slab's two sides differ, so its energy and stress are their means, and any pair of numbers is in the order of the terminations.", "The slab is bare and stoichiometric. A learned potential (PET-OMat) chose its cut and starting positions, from which r²SCAN relaxed it, with its middle held. A reconstruction may have been missed, and no other thickness was tried.", "The remaining notes are on the crystal's structure and ground state.", "r²SCAN puts the magnetic metals Cr, Fe and Co too low in energy beside many of their compounds, so one that has been made can seem unstable, most of all where that element is among its competing phases.", "r²SCAN can give a metal moments that are too large, or that the real one lacks, and can choose the wrong order."], "structure": {"cell": {"a": 10.465, "b": 4.187, "c": 13.505, "beta": 110.97}, "sites": [["Y", "4i", 0.028, 0, 0.3814], ["Y", "4i", 0.1023, 0, 0.9206], ["Y", "4i", 0.2478, 0, 0.2273], ["Co", "4i", 0.2526, 0, 0.5872], ["Si", "4i", 0.3558, 0, 0.4556], ["Si", "4i", 0.3893, 0, 0.9235], ["Si", "4i", 0.4448, 0, 0.7587]], "relaxed_in": "r²SCAN", "starting_structure": "a calculated one from the Open Quantum Materials Database", "slab": {"atoms": 28, "thickness_A": 12.6, "surface_cell": {"a": 4.19, "b": 10.47, "gamma": 90.0}}}, "values": {"mean_surface_energy_J_per_m2": 1.25, "work_function_eV": [2.93, 2.98], "mean_tensile_surface_stress_averaged_over_directions_N_per_m": 2.1, "outer_atoms_move_out_from_slab_middle_A": [{"Y": 0.04}, {"Si": 0.02, "Y": 0.03}], "moment_within_spheres_of_topmost_atoms_μB": [{"Co": 1.1}, {"Co": 1.04}], "their_moment_within_spheres_in_the_crystal_μB": [{"Co": 1.09}, {"Co": 1.09}]}, "ground_state": {"method": "r²SCAN", "program": "dft", "energy_above_hull_meV_per_atom": 11, "magnetic_order": "antiferromagnetic"}, "notes_on_the_results": {"notes": ["Another cut of this face gives 1.28 J/m², as the mean of its two sides."]}, "run_times": {"this_property": ["The learned potential PET-OMat, first guess at the structure, which DFT may not use (28 atoms): 11 s on 4 vCPUs (AMD EPYC).", "The learned potential PET-OMat, screening and relaxations of candidate slabs, 4 runs: from 36 s (at most 96 atoms, 1 face) to 3.7 min (at most 96 atoms, 13 faces) on 16 vCPUs, summing to 6.8 min.", "r²SCAN relaxation in a fixed cell, 5 runs (spin-polarised, cell with vacuum, 6 steps): from 2.2 min (28 atoms, 36 k-points) to 15 min (84 atoms, 12 k-points) on 16 vCPUs, summing to 27 min.", "r²SCAN single point, 7 runs (spin-polarised): from 2.2 min (28 atoms, 78 k-points, cell with vacuum) to 29 min (84 atoms, 24 k-points, cell with vacuum) on 16 vCPUs (Intel Xeon), summing to 55 min.", "Together these used 24 vCPU-hours.", "These runs were for 4 cuts of its faces together."]}}